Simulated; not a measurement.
{"material": "amorphous Ge₃₆Sb₁₈Si₁₅Se₃₁", "nominal_atomic_percent": {"Ge": 36.0, "Sb": 18.0, "Se": 31.0, "Si": 15.0}, "how_its_cells_were_made": "A learned potential (a NEP) cooled 6 melts of about 100 atoms (starting temperature 1200 K) at 0.7 K/ps, under 0.3 GPa, and another, PET-MAD, annealed them. VASP, in r²SCAN+rVV10 without spin, then relaxed each glass's atoms and volume at 0 K. The melts were cooled under a load, which was chosen to bring six trial glasses near their measured densities. So fast a quench leaves more disorder than a real glass has, and the composition may really crystallise or unmix.", "cell": "Number 1 of 6. One cell's values scatter about the glass's.", "atoms_in_the_cell": {"Ge": 36, "Sb": 18, "Se": 31, "Si": 15}, "structure": {"method": "A learned potential's quench, last relaxed in r²SCAN+rVV10 by our DFT code.", "cubic_cell_side_angstrom": 13.858, "positions_angstrom": {"Ge": [[3.96, 1.83, 11.38], [1.4, 8.69, 1.43], [13.67, 7.21, 6.02], [0.27, 11.6, 3.36], [8.06, 12.25, 7.84], [13.25, 4.23, 13.43], [12.78, 8.28, 1.86], [8.09, 7.19, 9.85], [12.04, 9.11, 5.64], [6.82, 3.59, 3.55], [6.85, 13.11, 4.82], [7.94, 1.96, 8.76], [2.84, 6.91, 0.54], [2.73, 8.78, 10.57], [12.28, 5.5, 5.01], [6.22, 4.77, 1.44], [13.73, 1.81, 13.05], [11.43, 4.64, 9.84], [1.41, 0.42, 7.04], [9.13, 3.63, 10.26], [0.1, 6.56, 8.35], [12.72, 1.13, 1.94], [0.61, 2.81, 7.11], [5.58, 8.18, 8.16], [7.6, 5.27, 11.48], [0.8, 8.88, 8.96], [6.63, 11.3, 3.17], [2.35, 10.25, 3.16], [9.43, 6.55, 2.98], [11.77, 11.51, 0.01], [4.63, 10.75, 13.73], [4.28, 11.49, 2.27], [11.78, 1.06, 11.65], [5.3, 9.6, 6.17], [2.88, 9.21, 5.37], [7.38, 6.93, 1.65]], "Sb": [[3.58, 11.29, 10.07], [9.31, 13.48, 5.8], [9.43, 8.09, 5.2], [11.5, 11.23, 7.27], [9.35, 3.41, 0.41], [5.48, 12.14, 6.99], [13.08, 10.88, 9.69], [1.26, 12.95, 9.51], [11.24, 8.85, 13.57], [13.52, 13.03, 5.52], [4.63, 8.19, 12.71], [11.28, 7.05, 8.72], [12.03, 1.39, 4.61], [10.08, 5.59, 6.56], [9.63, 6.01, 13.13], [1.21, 2.63, 10.79], [2.64, 12.11, 12.65], [5.03, 4.79, 5.21]], "Se": [[8.25, 13.66, 9.76], [1.48, 10.27, 6.97], [11.18, 12.6, 11.82], [9.47, 1.94, 12.0], [6.73, 11.72, 12.96], [1.84, 7.14, 4.71], [5.77, 7.54, 3.38], [9.14, 4.21, 3.69], [13.65, 12.73, 1.23], [1.49, 5.27, 10.98], [7.04, 6.33, 7.8], [1.1, 3.95, 3.25], [4.97, 3.87, 10.39], [8.8, 2.05, 6.54], [7.35, 8.68, 0.17], [9.25, 10.21, 8.25], [3.55, 7.24, 8.79], [6.77, 0.58, 1.25], [6.61, 9.16, 10.07], [12.06, 4.15, 1.68], [3.64, 0.94, 5.84], [10.27, 0.63, 1.7], [3.08, 13.73, 2.2], [2.54, 4.1, 7.71], [1.09, 10.03, 13.22], [12.93, 7.64, 11.95], [10.21, 11.01, 3.35], [6.8, 3.54, 13.33], [11.89, 1.0, 9.17], [4.47, 0.52, 9.32], [3.02, 3.43, 13.83]], "Si": [[1.58, 5.18, 13.26], [13.55, 3.44, 5.02], [6.9, 9.2, 4.45], [3.85, 4.92, 1.52], [6.37, 1.19, 3.43], [4.33, 2.95, 6.84], [5.57, 2.41, 8.74], [11.9, 5.55, 12.01], [4.02, 1.46, 3.51], [9.97, 12.28, 1.41], [12.32, 10.03, 3.47], [13.06, 2.96, 9.08], [7.59, 12.25, 1.17], [11.81, 6.2, 2.73], [3.36, 3.76, 3.5]]}}, "density": {"method": "The volume that VASP's r²SCAN+rVV10 gave after the learned potential's quench.", "known_error": "It was about 4% under the measured density in 32 chalcogenide glasses and films.", "g_per_cm3": 4.79}, "thermal_conductivity": {"method": "Calculated by the harmonic theory of Allen and Feldman, in r²SCAN+rVV10 without spin, by our plane-wave PAW DFT code. That relaxed the cell's atoms again at its volume, to 0.003 eV/Å, and found its force constants by perturbation theory, at 300 eV and Γ. They were interpolated to 4×4×4 wavevectors. The long-ranged forces of the Born charges are left out in this cell, where the filled and empty levels at that k-point, which may be a defect's, lie within 0.5 eV, and the levels there are smeared by 0.05 eV. A mode's diffusivity sums its couplings to the others by the heat flux, and we gave that sum's delta function a Gaussian's standard deviation of 0.47 meV, which is four spacings of the lower half of the modes. The modes have Bose–Einstein statistics, and the structure is frozen at every temperature. Anharmonicity, the long free paths of sound waves, any electrons' heat and a film's interfaces are left out.", "known_error": "It usually reads low, and it failed its check on changes. For about 35 chalcogenide glasses and films at room temperature, it gave a median of about 0.75 of the measured value, and 0.6 to 1.15 for eight in ten. Most bulk selenides read about 0.7, as did Ge₂Sb₂Te₅, the best-measured film, while one laboratory's films and two Te-rich glasses mostly read high. It followed the changes among bulk Ge–Ga–Se glasses, but among like tellurides it did worse than assuming none. Other temperatures are unchecked, and many such glasses soften or crystallise below 600 K.", "at_300_k_w_per_m_k": 0.203, "along_x_y_and_z_at_300_k_w_per_m_k": [0.214, 0.201, 0.195], "by_temperature_w_per_m_k": {"100 K": 0.18, "150 K": 0.194, "200 K": 0.199, "250 K": 0.202, "300 K": 0.203, "400 K": 0.205, "500 K": 0.206, "600 K": 0.206}}, "run_times": ["r²SCAN+rVV10 relaxation, perturbation theory and Allen–Feldman sums in our DFT code (100 atoms): 707 s on 16 vCPUs (AMD EPYC)."]}